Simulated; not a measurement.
{"material": "HfO2 with N on 3.12% of the anion sites and H on 3.12% of the anion sites, stress-free", "series": ["Fluorite oxides with 2 N on anion sites and 2 H on anion sites, in a cell of 32 formula units, stress-free: the host changes", "HfO2 with 2 N on anion sites and 2 X on anion sites, in a cell of 32 formula units, stress-free: the element X changes", "HfO2 with n N on anion sites and n H on anion sites, in a cell of 32 formula units, stress-free: the number n changes"], "method": "Plane-wave PAW DFT in our DFT code, with static nuclei, in a neutral periodic cell of 32 formula units, Hf32O60N2H2. Structures were searched with the learned potential PET-MAD, which also proposed the steps, and relaxed on r²SCAN+rVV10's forces at the k-point (¼, ¼, ¼). Values in r²SCAN, PBEsol and LDA are each relaxed again in that functional, on its own lattice, and HSE06's are single points on the r²SCAN+rVV10 structures. Energies, gaps and charges are taken on four k-points that include Γ, after a search for lower electronic states, which also tries spin in the main method, and in the others if the gap is narrow. A gap is between the last filled and the first empty level there, a defect's included. The smooth cutoff is centred at 570 eV, or 510 eV in HSE06. The cell's edges are free and its angles held. The polar phase's long axis is a, its polar and spacer layers alternate along b, and its polar axis is c. Space groups are those of the pure oxides. The starting state was tested for a plateau by relaxing its atoms further, towards 0.001 eV/Å, and then its cell if they moved, and any fall of over 0.5 meV per formula unit was kept. The reversed states and any minimum on a route weren't tested so. Coordinations are Hoppe's effective ones, with their weighted bond lengths. The dopants' and vacancies' sites aren't searched again in the reversed state, so it can differ in energy. Uniform reversal is a climbing elastic band on which the rows of anions along c are held in step, as is the ions' net shift along a and b. The atoms are otherwise free. A barrier is its top over the starting state. That top wasn't tested for a second unstable direction, so a lower way may lie beside it. The polarisation is half the charge that a reversal moves along c, by Berry phases. Those phases, and the images' and the reversed state's energies, are at (¼, ¼, ¼). The steepest slope is the field along c at which the band's own path would run downhill throughout. Nothing is relaxed in a field, so it only estimates the intrinsic coercive field. Real films switch by nuclei and moving walls, at lower fields. The free path holds no atoms, and its barrier depends on the cell's size. It was searched with PET-MAD, on which its way between the saddles rests. The other methods have only the saddle that is highest in the main one.", "known_errors": ["The checks against measurements give mean differences, for r²SCAN+rVV10 unless another method is named. Our marks were set beforehand. A value's is in brackets, and changes between compositions or stresses have to be within 50% of their size, with 80% going the right way.", "The polarisation by the tetragonal route, against spontaneous ones inferred from Y-doped HfO2 films: 12% off on 3 values (mark 20%). This met our marks.", "That polarisation, against √3 times the remanent one of (111) HfO2 films with Ce, Y or Zr: 2.1 times as large on 5 values (mark 20%); the changes are 46% off; 2 of 2 go the right way. This missed our marks. A remanent value counts only the part of a film that is polar and switches.", "The steepest slope of a uniform reversal's energy against its polarisation, on the route where it's least, against the coercive fields along c of (111) HfO2 films with Ce, Y or Zr: 7.7 times as large on 5 values (mark 50%). This missed our marks. Films switch by nuclei and moving walls.", "Barriers have no measured values. Other dopants weren't checked, nor the effects of vacancies or strain.", "VASP's r²SCAN+rVV10 differs by 4% on 22 barriers (of 74 meV per formula unit on average).", "In undoped crystals, on 24 barriers (of 106 meV per formula unit on average), the differences from the RPA are 5% for r²SCAN+rVV10, 7% for r²SCAN, 5% for PBEsol, 9% for LDA and 12% for HSE06.", "The free path is searched twice, the second time harder, and the lower sound one is kept. ", "Our DFT code warns that the Berry phases' mesh is coarse, but 2×2×4 k-points changed 15 polarisations by 0.3% at most.", "Another quasi-random arrangement of the dopants changed 48 uniform barriers by 11% on average, and 37 meV per formula unit at most."], "starting_state": {"r²SCAN+rVV10": {"a_b_c_A": [5.226, 5.02, 5.056], "volume_per_cation_site_A3": 33.16, "by_element": {"Hf": {"coordination": 6.8, "bond_A": 2.132, "bader_charge_e": 2.71}, "O": {"coordination": 3.4, "bond_A": 2.131, "bader_charge_e": -1.37}, "N": {"coordination": 3.9, "bond_A": 2.097, "bader_charge_e": -1.7}, "H": {"coordination": 2.9, "bond_A": 2.193, "bader_charge_e": -0.66}}, "mean_anion_shifts_from_fluorite_A": {"tetragonal_along_a": 0.345, "polar_along_c": 0.279, "antipolar_along_c": 0.28}}, "gap_eV": {"r²SCAN+rVV10": 4.47, "HSE06": 5.49}}, "uniform_reversal": {"by the tetragonal structure": {"motion": "The threefold oxygens go back through their fluorite sites, and the same layers end polar.", "barrier_meV_per_formula_unit": {"r²SCAN+rVV10": 78.8, "r²SCAN": 79.6, "PBEsol": 73.8, "LDA": 70.6, "HSE06": 74.8}, "polarisation_uC_per_cm2": {"r²SCAN+rVV10": 50.7, "r²SCAN": 49.0, "PBEsol": 51.0, "LDA": 53.2}, "steepest_slope_as_a_field_there_and_back_MV_per_cm": {"r²SCAN+rVV10": [18.5, 14.7], "r²SCAN": [18.1, 13.6], "PBEsol": [18.1, 14.8], "LDA": [17.0, 14.1]}, "reversed_state's_energy_meV_per_formula_unit": {"r²SCAN+rVV10": 15.1, "r²SCAN": 14.7, "PBEsol": 14.6, "LDA": 15.4}, "r²SCAN+rVV10": {"band": "It began as a straight one by the undistorted tetragonal structure, since a band by way of the relaxed tetragonal minimum was higher.", "anions'_mean_travel_against_the_cations_A": 0.558, "effective_charge_of_an_anion_over_that_travel_e": -1.88, "images": {"charge_switched_uC_per_cm2": [0.0, 6.6, 12.9, 19.7, 27.7, 37.0, 47.4, 61.0, 70.3, 79.6, 87.5, 94.5, 101.3], "energy_meV_per_formula_unit": [0.0, 8.9, 30.5, 55.3, 72.5, 77.6, 76.5, 78.6, 76.7, 64.6, 43.3, 23.4, 15.1], "largest_force_left_eV_per_A": 0.04}}, "top": {"r²SCAN+rVV10": {"a_b_c_A": [5.184, 5.049, 5.051], "volume_per_cation_site_A3": 33.06, "by_element": {"Hf": {"coordination": 6.5, "bond_A": 2.133, "bader_charge_e": 2.72}, "O": {"coordination": 3.3, "bond_A": 2.135, "bader_charge_e": -1.37}, "N": {"coordination": 3.9, "bond_A": 2.098, "bader_charge_e": -1.74}, "H": {"coordination": 2.5, "bond_A": 2.108, "bader_charge_e": -0.64}}, "mean_anion_shifts_from_fluorite_A": {"tetragonal_along_a": 0.275, "polar_along_c": -0.054, "antipolar_along_c": -0.056}}, "gap_eV": {"r²SCAN+rVV10": 4.72, "HSE06": 5.77}}}, "with the layers changing roles": {"motion": "The spacer layers turn polar as the polar ones turn into spacers. Halfway is the Pbcn structure, or the tetragonal one where the antipolar shift vanishes.", "barrier_meV_per_formula_unit": {"r²SCAN+rVV10": 114.8, "r²SCAN": 88.9, "PBEsol": 113.3, "HSE06": 78.6}, "HSE06_along_the_band": {"about": "The r²SCAN+rVV10 top is image 8, where the start is 0. HSE06 was run on each inner image whose r²SCAN+rVV10 energy over the start is positive and exceeds 80% of HSE06's at that top, and its highest counts as its top. Its own path wasn't relaxed.", "energy_by_image_meV_per_formula_unit": {"2": 41.6, "3": 62.3, "4": 60.0, "5": 41.2, "6": 26.5, "7": 47.5, "8": 75.2, "9": 78.6, "10": 66.4}}, "another_way": "In r²SCAN+rVV10 this band keeps an antipolar shift halfway, as the Pbcn structure does. A second band to the same state, begun by the tetragonal structure, has a barrier of 96.3 meV per formula unit. So this route's other values aren't for the lowest way to that state.", "polarisation_uC_per_cm2": {"r²SCAN+rVV10": 52.4, "r²SCAN": 50.5, "PBEsol": 52.8, "LDA": 55.4}, "steepest_slope_as_a_field_there_and_back_MV_per_cm": {"r²SCAN+rVV10": [19.3, 14.4], "r²SCAN": [20.8, 13.5], "PBEsol": [18.9, 13.8]}, "reversed_state's_energy_meV_per_formula_unit": {"r²SCAN+rVV10": 38.4, "r²SCAN": 38.3, "PBEsol": 38.0, "LDA": 39.7}, "no_field": "In LDA the band takes another way, or is too irregular for one.", "antipolar_shift_near_halfway_A": {"r²SCAN+rVV10": 0.39, "r²SCAN": 0.4, "PBEsol": 0.39, "LDA": 0.01}, "r²SCAN+rVV10": {"anions'_mean_travel_against_the_cations_A": 0.561, "effective_charge_of_an_anion_over_that_travel_e": -1.93, "images": {"charge_switched_uC_per_cm2": [0.0, 10.6, 21.9, 32.0, 40.5, 47.7, 52.9, 57.3, 65.8, 73.6, 83.1, 94.5, 104.8], "energy_meV_per_formula_unit": [0.0, 18.6, 62.0, 95.1, 105.0, 98.1, 91.8, 102.5, 114.9, 108.0, 84.3, 52.1, 38.4], "largest_force_left_eV_per_A": 0.05}}, "top": {"r²SCAN+rVV10": {"a_b_c_A": [5.492, 5.005, 5.116], "volume_per_cation_site_A3": 35.16, "by_element": {"Hf": {"coordination": 5.8, "bond_A": 2.086, "bader_charge_e": 2.72}, "O": {"coordination": 2.9, "bond_A": 2.087, "bader_charge_e": -1.37}, "N": {"coordination": 3.0, "bond_A": 2.022, "bader_charge_e": -1.7}, "H": {"coordination": 2.8, "bond_A": 2.142, "bader_charge_e": -0.66}}, "mean_anion_shifts_from_fluorite_A": {"tetragonal_along_a": 0.47, "polar_along_c": -0.081, "antipolar_along_c": 0.302}}, "gap_eV": {"r²SCAN+rVV10": 4.39, "HSE06": 5.34}}}, "across the cation planes": {"motion": "The threefold oxygens go on through a plane of cations, by the Pbcm structure. That moves charge the opposite way to the other two routes.", "barrier_meV_per_formula_unit": {"r²SCAN+rVV10": 161.8, "r²SCAN": 172.7, "PBEsol": 161.0, "LDA": 159.7, "HSE06": 188.0}, "polarisation_uC_per_cm2": {"r²SCAN+rVV10": 66.5, "r²SCAN": 67.6, "PBEsol": 66.2, "LDA": 66.1}, "steepest_slope_as_a_field_there_and_back_MV_per_cm": {"r²SCAN+rVV10": [18.9, 18.8], "r²SCAN": [19.6, 19.2], "PBEsol": [19.5, 19.5], "LDA": [20.4, 19.9]}, "reversed_state's_energy_meV_per_formula_unit": {"r²SCAN+rVV10": 14.4, "r²SCAN": 14.6, "PBEsol": 13.8, "LDA": 13.9}, "r²SCAN+rVV10": {"anions'_mean_travel_against_the_cations_A": 0.7, "effective_charge_of_an_anion_over_that_travel_e": -1.97, "images": {"charge_switched_uC_per_cm2": [0.0, 8.2, 19.3, 33.3, 50.9, 73.4, 87.0, 100.5, 113.4, 124.6, 133.1], "energy_meV_per_formula_unit": [0.0, 11.3, 47.6, 100.9, 146.7, 161.5, 148.9, 110.4, 60.9, 25.7, 14.4], "largest_force_left_eV_per_A": 0.06}}, "top": {"r²SCAN+rVV10": {"a_b_c_A": [5.243, 4.944, 5.018], "volume_per_cation_site_A3": 32.52, "by_element": {"Hf": {"coordination": 6.3, "bond_A": 2.117, "bader_charge_e": 2.7}, "O": {"coordination": 3.1, "bond_A": 2.108, "bader_charge_e": -1.36}, "N": {"coordination": 4.0, "bond_A": 2.085, "bader_charge_e": -1.69}, "H": {"coordination": 2.4, "bond_A": 2.154, "bader_charge_e": -0.65}}, "mean_anion_shifts_from_fluorite_A": {"tetragonal_along_a": 0.373, "polar_along_c": 0.661, "antipolar_along_c": 0.659}}, "gap_eV": {"r²SCAN+rVV10": 4.35, "HSE06": 5.32}}}}, "easiest_uniform_route": {"r²SCAN+rVV10": "by the tetragonal structure", "r²SCAN": "by the tetragonal structure", "PBEsol": "by the tetragonal structure", "HSE06": "by the tetragonal structure", "note": "r²SCAN+rVV10 counts the second band with the layers changing roles. The other methods have only the first bands."}, "lowest_free_path_found": {"search": "PET-MAD relaxed 14 paths, towards 3 reversed states. The one that was kept, by its r²SCAN+rVV10 top, began as the route across the cation planes, taken by single rows of oxygen. It has 5 high summits in PET-MAD, of which r²SCAN+rVV10 refined 1. No path began from the second, lower band with the layers changing roles, which might have led to a lower one.", "barrier_meV_per_formula_unit": {"r²SCAN+rVV10": 60.2, "r²SCAN": 63.2, "PBEsol": 58.1, "LDA": 58.6, "HSE06": 67.7}, "PET-MAD": {"deepest_well_on_the_way_under_both_polar_states_meV_per_formula_unit": 6}, "r²SCAN+rVV10": {"barrier_eV_per_cell": 1.93, "barrier_over_the_lowest_uniform_one": 0.76, "rows_of_oxygen_at_the_top": {"under a fifth of the way": 0, "on their way": 3, "over four fifths of the way": 5}}, "top": {"r²SCAN+rVV10": {"a_b_c_A": [5.219, 4.997, 5.06], "volume_per_cation_site_A3": 32.99, "by_element": {"Hf": {"coordination": 6.7, "bond_A": 2.13, "bader_charge_e": 2.71}, "O": {"coordination": 3.4, "bond_A": 2.127, "bader_charge_e": -1.36}, "N": {"coordination": 3.9, "bond_A": 2.1, "bader_charge_e": -1.7}, "H": {"coordination": 2.8, "bond_A": 2.158, "bader_charge_e": -0.65}}, "mean_anion_shifts_from_fluorite_A": {"tetragonal_along_a": 0.308, "polar_along_c": 0.843, "antipolar_along_c": 0.842}}, "gap_eV": {"r²SCAN+rVV10": 4.32, "HSE06": 5.32}}}, "changes": {"from": "HfO2, stress-free", "the barrier to uniform reversal by the tetragonal structure, in meV per formula unit": {"r²SCAN+rVV10": -6.8, "r²SCAN": -5.0, "PBEsol": -6.0, "LDA": -8.3, "HSE06": -5.4, "methods_agree_on_the_sign": "yes"}, "the barrier to uniform reversal with the layers changing roles, in meV per formula unit": {"r²SCAN+rVV10": 22.0, "r²SCAN": 23.4, "PBEsol": 23.0, "HSE06": 26.6, "methods_agree_on_the_sign": "yes among these, but there is no value in LDA"}, "the barrier to uniform reversal across the cation planes, in meV per formula unit": {"r²SCAN+rVV10": -5.9, "r²SCAN": -9.3, "PBEsol": -9.5, "LDA": -6.5, "HSE06": -12.1, "methods_agree_on_the_sign": "yes"}, "the barrier on the lowest free path found, in meV per formula unit": {"r²SCAN+rVV10": -0.7, "methods_agree_on_the_sign": "too close to tell"}, "the polarisation that reverses by the tetragonal structure, in μC/cm²": {"r²SCAN+rVV10": -3.2, "r²SCAN": -3.2, "PBEsol": -3.4, "LDA": -3.7, "methods_agree_on_the_sign": "yes"}, "the polarisation that reverses across the cation planes, in μC/cm²": {"r²SCAN+rVV10": -1.7, "r²SCAN": -1.7, "PBEsol": -1.5, "LDA": -1.3, "methods_agree_on_the_sign": "yes"}}, "r²SCAN+rVV10_structure_at_the_top_by_the_tetragonal_structure": {"cell_A": [[10.369, 0.0, 0.0], [0.0, 10.099, 0.0], [0.0, 0.0, 10.103]], "fractional_positions": {"Hf": "0.9987 0.0060 0.0186; 0.0004 0.9992 0.5194; 0.0078 0.2458 0.2738; 0.9989 0.2535 0.7670; 0.9929 0.5031 0.0228; 0.0007 0.5032 0.5188; 0.0114 0.7413 0.2796; 0.9993 0.7503 0.7720; 0.2567 0.0043 0.2756; 0.2544 0.9963 0.7672; 0.2413 0.2486 0.0173; 0.2473 0.2464 0.5246; 0.2517 0.5103 0.2817; 0.2527 0.5006 0.7717; 0.2404 0.7508 0.0195; 0.2445 0.7417 0.5212; 0.4929 0.0031 0.0228; 0.5007 0.0032 0.5188; 0.5114 0.2413 0.2796; 0.4993 0.2503 0.7720; 0.4987 0.5060 0.0186; 0.5004 0.4992 0.5194; 0.5078 0.7458 0.2738; 0.4989 0.7535 0.7670; 0.7517 0.0103 0.2817; 0.7527 0.0006 0.7717; 0.7404 0.2508 0.0195; 0.7445 0.2417 0.5212; 0.7567 0.5043 0.2756; 0.7544 0.4963 0.7672; 0.7413 0.7486 0.0173; 0.7473 0.7464 0.5246", "O": "0.1495 0.1184 0.1451; 0.1089 0.1178 0.3962; 0.1486 0.1215 0.6467; 0.0979 0.1311 0.8983; 0.0918 0.3651 0.1332; 0.1611 0.3579 0.3816; 0.1013 0.3706 0.6361; 0.1499 0.3753 0.8878; 0.1489 0.6175 0.1413; 0.1484 0.6251 0.6545; 0.0958 0.6272 0.8981; 0.0824 0.8651 0.1345; 0.1582 0.8713 0.3895; 0.0986 0.8703 0.6395; 0.1488 0.8762 0.8887; 0.3968 0.1402 0.1444; 0.3579 0.1320 0.3978; 0.3991 0.1245 0.6471; 0.3457 0.1251 0.8951; 0.4076 0.3878 0.3761; 0.3506 0.3764 0.6400; 0.3981 0.3751 0.8989; 0.3979 0.6210 0.1499; 0.3643 0.6346 0.3981; 0.3998 0.6222 0.6467; 0.3480 0.6276 0.8968; 0.3387 0.8851 0.1334; 0.4103 0.8870 0.3804; 0.3504 0.8733 0.6396; 0.4009 0.8799 0.8874; 0.6489 0.1175 0.1413; 0.6484 0.1251 0.6545; 0.5958 0.1272 0.8981; 0.5824 0.3651 0.1345; 0.6582 0.3713 0.3895; 0.5986 0.3703 0.6395; 0.6488 0.3762 0.8887; 0.6495 0.6184 0.1451; 0.6089 0.6178 0.3962; 0.6486 0.6215 0.6467; 0.5979 0.6311 0.8983; 0.5918 0.8651 0.1332; 0.6611 0.8579 0.3816; 0.6013 0.8706 0.6361; 0.6499 0.8753 0.8878; 0.8979 0.1210 0.1499; 0.8643 0.1346 0.3981; 0.8998 0.1222 0.6467; 0.8480 0.1276 0.8968; 0.8387 0.3851 0.1334; 0.9103 0.3870 0.3804; 0.8504 0.3733 0.6396; 0.9009 0.3799 0.8874; 0.8968 0.6402 0.1444; 0.8579 0.6320 0.3978; 0.8991 0.6245 0.6471; 0.8457 0.6251 0.8951; 0.9076 0.8878 0.3761; 0.8506 0.8764 0.6400; 0.8981 0.8751 0.8989", "N": "0.1154 0.6162 0.3981; 0.6154 0.1162 0.3981", "H": "0.3283 0.3878 0.1308; 0.8283 0.8878 0.1308"}}, "notes_on_the_results": {"doubts": ["In LDA the band with the layers changing roles settled on another way than in r²SCAN+rVV10, so its top (92.8 meV per formula unit) isn't counted as this route's barrier."]}, "run_times": ["tighter r²SCAN+rVV10 relaxations of the phases in our DFT code, 5 runs (96 atoms): 70 to 120 s each on 8 vCPUs (AMD EPYC 9755).", "one route's r²SCAN+rVV10 relaxations and elastic bands in our DFT code, with starts and steps from PET-MAD, 5 runs (96 atoms): 626 to 1,253 s each on 8 vCPUs (AMD EPYC 9755).", "a search for paths with PET-MAD, and its r²SCAN+rVV10 saddles in our DFT code, 2 runs (96 atoms): 1,120 to 1,795 s each on 16 vCPUs (AMD EPYC 9755).", "r²SCAN+rVV10 single points in our DFT code, with a search for lower electronic states and Bader charges (96 atoms): 2,388 s on 8 vCPUs (AMD EPYC 9755).", "the phases, bands and saddle relaxed again in r²SCAN, in our DFT code, with steps from PET-MAD (96 atoms): 2,909 s on 8 vCPUs (AMD EPYC 9755).", "tighter r²SCAN relaxations of the phases in our DFT code (96 atoms): 454 s on 8 vCPUs (AMD EPYC 9755).", "r²SCAN single points in our DFT code, with a search for lower electronic states (96 atoms): 1,774 s on 8 vCPUs (AMD EPYC 9755).", "the phases, bands and saddle relaxed again in PBEsol, in our DFT code, with steps from PET-MAD (96 atoms): 1,548 s on 8 vCPUs (AMD EPYC 9755).", "tighter PBEsol relaxations of the phases in our DFT code (96 atoms): 279 s on 8 vCPUs (AMD EPYC 9755).", "PBEsol single points in our DFT code, with a search for lower electronic states (96 atoms): 375 s on 8 vCPUs (AMD EPYC 9755).", "the phases, bands and saddle relaxed again in LDA, in our DFT code, with steps from PET-MAD (96 atoms): 2,616 s on 8 vCPUs (AMD EPYC 9755).", "tighter LDA relaxations of the phases in our DFT code (96 atoms): 332 s on 8 vCPUs (AMD EPYC 9755).", "LDA single points in our DFT code, with a search for lower electronic states (96 atoms): 227 s on 8 vCPUs (AMD EPYC 9755).", "HSE06 single points in our DFT code, with a search for lower electronic states, 2 runs (96 atoms): 82 to 86 s each on one H100.", "r²SCAN+rVV10 single points in our DFT code, with a search for lower electronic states and Berry phases (96 atoms): 2,857 s on 8 vCPUs (AMD EPYC 9755).", "r²SCAN single points in our DFT code, with a search for lower electronic states and Berry phases (96 atoms): 3,124 s on 8 vCPUs (AMD EPYC 9755).", "PBEsol single points in our DFT code, with a search for lower electronic states and Berry phases (96 atoms): 948 s on 8 vCPUs (AMD EPYC 9755).", "LDA single points in our DFT code, with a search for lower electronic states and Berry phases (96 atoms): 981 s on 8 vCPUs (AMD EPYC 9755).", "r²SCAN+rVV10 single points in our DFT code, with a search for lower electronic states (96 atoms): 228 s on 8 vCPUs (AMD EPYC 9755)."]}